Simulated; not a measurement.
{"step": "Ir(EtCp)(chd)* → Ir(cyclo[C(CHCH3)CHCHCHCH])(chd)* + H*", "covered_by": "CO*, 14 in the cell, or 7.7 a nm²", "abbreviations": {"EtCp": "ethylcyclopentadienyl, C7H9", "chd": "1,3-cyclohexadiene, C6H8"}, "face": "Ir(211)", "about": "Part of a network of reactions for the thermal atomic layer deposition of Ir on itself. The slab was cut from the crystal at rev-vdW-DF2's lattice (a = 3.859 Å), and is 8.5 Å thick, with its lowest 50% of atoms held. It has (111) terraces three atoms wide, between (100) steps. In rev-vdW-DF2's tests of this slab with Cl, CO and an adatom, a finer k-mesh than the energies' moved an energy of adsorption by up to 0.008 eV (0.4%), a wider cell (where the site was the same) by 0.009 eV (0.5%), and more held layers by 0.02 eV (1.2%), where the percentages are of those energies' mean size.", "method": "Plane-wave PAW DFT in our DFT code. rev-vdW-DF2 made the structures and vibrations, from starts that learned potentials proposed, and r²SCAN+rVV10, optB88-vdW and RPBE are single points on those structures. optB88-vdW is close kin to rev-vdW-DF2, so their agreement shows little. RPBE has no dispersion, so it binds large fragments too weakly, to the slab and to each other. A star marks what is adsorbed. Energies are electronic, with no zero-point energy unless they say so. PET-MAD ran with D3 dispersion. The slab is Ir120, with its lowest 60 atoms held, in a cell of 1.82 nm² by 27.5 Å, with a dipole correction. Its k-mesh is 2×2 shifted for structures and 2×2 shifted for energies, which are extrapolated from a Gaussian smearing of 0.2 eV. Each energy had a search for lower electronic states. rev-vdW-DF2's also tested for a magnet, and the other methods have spin only where it found one. In a bond or a structure the slab's atoms are marked (s) and the layer's (l), and z is from the slab's highest atom under the layer alone. Atoms count as bonded within 1.22 times the sum of their covalent radii plus 0.1 Å, and hollows of different stacking aren't told apart. Wavenumbers are with the slab held still, so by the reduced mass the stretch of a bond to one of its atoms is too low, by up to about half where that atom is much the lighter. The layer is held still too, so the stretch of a heavy atom's bond to one of its light atoms can be several times too low. The layer's copies are spectators, and whatever the equation names is added to them. Every structure has that same count, which stay whole on the slab but are arranged anew, and its energy is taken against the layer alone, as its own search arranged it, which needn't be the lowest way. What is added can squeeze the spectators into the rest of a small cell, which can cost more than on a wide face at this coverage. Only a metal atom that is added, bare or in a complex, may bond to spectators, and not if one of its ligands is their like. Any other bond to one counts as another species, and so as another step. Whether such a layer would form, or last at a process's temperature, isn't tested here. Each reactant and product is at its lowest found, in a cell of its own with the whole layer. But Ir(EtCp)(chd)* was sought by landing the free molecule, so a lower form may lie behind a barrier. A path may pass through such a form, and the values still count from the given one.", "the_layer_alone_in_rev-vdW-DF2": {"copies_by_their_bonds": {"C to 1 Ir": 14}}, "search": "The learned potential PET-MAD began 18 scans and 40 guesses with the bonds half made, tried tops in 64 further arrangements of the spectators, and refined the lowest. Another search began from a low pose of Ir(EtCp)(chd)* that DFT had relaxed. DFT tried only the lowest few paths, and a lower one may exist. Moves between sites, of the spectators too, are taken to be faster than the step.", "known_errors": ["Against 15 barriers of small molecules on Ru, Rh, Ir and NiAl, derived from measurements (three are those of functionals that match molecular beams, one of them RPBE), the mean absolute error was 0.41 eV (46% of the mean size) in rev-vdW-DF2, 0.50 (55%) in r²SCAN+rVV10, 0.35 (39%) in optB88-vdW and 0.16 (18%) in RPBE. On average rev-vdW-DF2 put the 7 from the gas 0.56 eV (77%) too low, the 5 splittings on the surface 0.29 eV (31%) too low and the 3 recombinations 0.28 eV (22%) too high. In rev-vdW-DF2, 29 differences between them of over 0.2 eV (0.87 on average) were 58% off, and 86% had the right sign. So rev-vdW-DF2 missed our pass mark (0.2 eV and 25%, with differences under 50% off and 85% right in sign). RPBE met it. Trends between faces are barely tested. No measured case had a halogen, a precursor or a large ligand, or was on Mo or a silicide.", "In all 26 whole reactions that were checked against tabulated enthalpies (of metal halides, carbonyls and RuO₄), all four methods put the way from the gaseous precursor to the film too far uphill, by a mean 1.6 to 1.9 eV a molecule (47% to 57% of the mean size). Their spread doesn't show this error, and how it's shared among the steps is unknown.", "That check is of clean faces. Among spectators only two values were checked, water's binding among O on Ru and CO's barrier to burning among O on Rh (with 0.44 of a layer, against the measured 0.5), and the mean absolute error was 0.18 eV (20% of the mean size) in rev-vdW-DF2, 0.33 (37%) in r²SCAN+rVV10, 0.18 (21%) in optB88-vdW and 0.27 (30%) in RPBE. These are too few for a pass.", "A lower arrangement may exist. A fragment that is no step's reactant has seldom had such a start.", "Of 161 random states and tops on covered faces, a search twice as long from another seed found one lower by over 0.1 eV for 29 (18%), by 1.12 eV at most, and only a higher one for 25. It found one for 1 of the 2 that had none.", "In 14 random cases with no spin in the narrower cells, VASP's r²SCAN+rVV10 gave the saddles' heights over their two ends within 0.008 eV of this program's on average (1.0% of their mean size), and 0.04 eV at worst."], "outcome": "The top is a saddle that was converged on DFT's forces, with a negative curvature along its mode. DFT relaxations from its two sides gave the structures before and after it. Those could stop at 0.05 eV/Å, so either may be a shelf and no true minimum.", "top_above_the_reactants_eV": {"covered": {"rev-vdW-DF2": 1.28, "r²SCAN+rVV10": 1.2, "optB88-vdW": 1.41, "RPBE": 1.86, "range": "0.66 eV, 46% of their mean size (0.21 eV without RPBE)"}, "clean": {"rev-vdW-DF2": 0.31, "r²SCAN+rVV10": 0.26, "optB88-vdW": 0.37, "RPBE": 0.4}}, "top_above_the_free_molecule_eV": {"covered": {"rev-vdW-DF2": -1.2, "r²SCAN+rVV10": -2.05, "optB88-vdW": -1.01, "RPBE": 4.52, "range": "6.57 eV, 299% of their mean size (1.04 eV without RPBE)", "signs": "differ, but only by RPBE's"}, "clean": {"rev-vdW-DF2": -4.66, "r²SCAN+rVV10": -5.43, "optB88-vdW": -4.47, "RPBE": -1.51}}, "rise_of_the_top_from_the_clean_face_eV": {"rev-vdW-DF2": 3.46, "r²SCAN+rVV10": 3.37, "optB88-vdW": 3.46, "RPBE": 6.03, "range": "2.66 eV, 65% of their mean size (0.09 eV without RPBE)", "signs": "agree"}, "entrance": "PET-MAD pressed the molecule through the layer onto the slab and lifted it off in several ways, and DFT relaxed only the highest point of the lowest one or two, with the height of its centre held and springs that keep its bonds from stretching far, which can raise it. A point whose layer then moved by over 0.8 Å is passed over, so the easiest way in may be lower. It lay 2.1 Å from the slab, and at 0.08 eV against the free molecule in rev-vdW-DF2. So no clear barrier over the gas was seen, but the potential may hide one further in. In rev-vdW-DF2 it takes 0.7 eV/Å to hold it there, so it's on a steep slope, and the top lies elsewhere. The layer moved by up to 0.5 Å in that relaxation, so a point further in may lie higher.", "rates": {"about": "By transition-state theory, at kT/h over the highest in free energy of the top and the two sides, with no tunnelling, diffusion or count of equivalent paths. Where two fragments meet, a constant is per site, and is to be multiplied by both coverages. The adsorbate's atoms vibrate harmonically on a rigid slab, with imaginary modes and those under 50 cm⁻¹ raised to that, which understates the entropy of what is loosely bound. They leave out the layer's own vibrations and the entropy of its arrangements. The products apart have no energy here, so no rise to them is counted.", "°C": [200, 300, 400], "forward": {"rev-vdW-DF2_zero_point_change_to_the_top_eV": -0.11, "rev-vdW-DF2_prefactor_over_the_top_at_300_°C_per_s": "1.2e+12", "log10_rate_constant_per_s": {"rev-vdW-DF2": [-0.4, 1.8, 3.4], "r²SCAN+rVV10": [0.5, 2.5, 4.0], "optB88-vdW": [-1.8, 0.7, 2.4], "RPBE": [-6.6, -3.3, -1.0], "range": [7.1, 5.8, 5.0], "range_without_RPBE": [2.3, 1.8, 1.6]}}, "from_the_gas": {"about": "Of an ideal gas that is trapped at every collision, and then either leaves or takes this step, on 15 sites a nm². It assumes a free way to where the path begins, which may be a ready hole in the layer, so the real chance may be orders of magnitude lower.", "collisions_per_site_and_s_at_10_Pa": [4200.0, 3800.0, 3500.0], "log10_chance_per_collision_if_the_way_in_is_free": {"rev-vdW-DF2": [0.0, 0.0, 0.0], "r²SCAN+rVV10": [0.0, 0.0, 0.0], "optB88-vdW": [0.0, -0.1, -0.5], "RPBE": [-56.1, -47.7, -41.8], "range": [56.1, 47.7, 41.8], "range_without_RPBE": [0.0, 0.1, 0.5]}}}, "in_rev-vdW-DF2": {"apart": {"Ir(EtCp)(chd)*": "Ir to 5 Ir; C to 1 Ir (×5)"}, "along_the_path": {"before": {"eV_against_the_top_on_the_structures_mesh": -1.18, "parting_C6–H7_Å": 1.1, "bonded": "Ir to 5 Ir; C to 1 Ir (×5)"}, "top": {"eV_against_the_top_on_the_structures_mesh": 0.0, "parting_C6–H7_Å": 1.69, "bonded": "Ir to 5 Ir; H to 1 Ir; C to 1 Ir (×6)"}, "after": {"eV_against_the_top_on_the_structures_mesh": -0.68, "parting_C6–H7_Å": 3.29, "bonded": "Ir to 5 Ir; H to 2 Ir; C to 1 Ir (×5)"}}, "at_the_top": {"bonds_to_the_slab_Å": {"Ir1–Ir(s)": [2.57, 2.62, 2.74, 2.77, 2.77], "H7–Ir(s)": [1.65], "C9–Ir(s)": [2.13], "C10–Ir(s)": [2.23], "C14–Ir(s)": [2.12], "C16–Ir(s)": [2.31], "C18–Ir(s)": [2.44], "C30–Ir(s)": [2.17]}, "own_bonds_Å": {"C2–C6": 1.49, "C6–C9": 1.42, "C9–C10": 1.5, "Ir1–C12": 2.09, "C10–C12": 1.49, "C12–C14": 1.51, "C9–C16": 1.49, "C14–C16": 1.51, "Ir1–C20": 2.16, "C18–C20": 1.43, "Ir1–C22": 2.26, "C20–C22": 1.42, "C22–C24": 1.5, "C24–C27": 1.51, "C18–C30": 1.44, "C27–C30": 1.51}, "bader_charge_e": 0.33, "bader_charges_e": {"Ir1": 0.25, "C2": 0.04, "C6": -0.01, "C9": -0.1, "C10": -0.09, "C12": -0.07, "C14": -0.09, "C16": -0.12, "C18": -0.06, "C20": -0.09, "C22": -0.07, "C24": 0.04, "C27": 0.05, "C30": -0.08}, "work_function_eV": {"the_layer_alone": 6.36, "with_it": 5.25}, "wavenumbers_cm-1": "644i 82 115 115 136 147 157 184 193 205 215 224 237 275 292 310 332 357 372 398 421 450 481 520 546 558 564 595 633 683 712 757 784 810 841 841 849 881 899 919 923 931 946 963 975 979 983 1004 1008 1039 1046 1076 1083 1113 1119 1157 1162 1182 1195 1201 1206 1231 1273 1287 1323 1339 1349 1354 1382 1385 1404 1410 1430 1435 1454 1472 1916 2555 2871 2888 2906 2969 2971 3014 3035 3070 3079 3095 3110 3129 3157 3160 3173", "to_the_nearest_spectators_Å": ["H15–C(l) 2.22", "H8–C(l) 2.26", "H19–C(l) 2.27"], "structure_Å": "Ir1 0.00 0.00 0.81; C2 5.93 -0.91 3.42; H3 6.94 -0.49 3.54; H4 6.00 -1.98 3.19; H5 5.42 -0.80 4.39; C6 5.09 -0.12 2.47; H7 6.02 0.24 1.10; H8 5.03 0.93 2.73; C9 3.97 -0.66 1.81; C10 2.73 0.14 1.56; H11 2.67 1.06 2.14; C12 1.65 -0.86 1.75; H13 1.46 -1.00 2.83; C14 2.26 -2.14 1.22; H15 1.67 -3.02 1.44; C16 3.71 -2.12 1.63; H17 4.03 -2.81 2.43; C18 -1.48 1.60 2.28; H19 -1.16 2.64 2.23; C20 -0.52 0.67 2.79; H21 0.37 1.05 3.31; C22 -0.88 -0.70 2.77; H23 -0.21 -1.41 3.25; C24 -2.31 -1.14 2.76; H25 -2.46 -1.91 3.53; H26 -2.54 -1.72 1.81; C27 -3.31 -0.01 2.88; H28 -4.30 -0.34 2.53; H29 -3.42 0.25 3.95; C30 -2.87 1.25 2.17; H31 -3.55 2.08 2.32; Ir(s) -0.18 1.56 -1.48; Ir(s) 0.36 -1.12 -1.53; Ir(s) 2.28 0.65 -0.57; Ir(s) -2.39 1.17 0.05; Ir(s) -1.85 -1.52 -0.12; Ir(s) 4.87 -0.10 -0.04; Ir(s) 2.75 -1.99 -0.84; Ir(s) 5.14 -2.82 -0.03; C(l) 2.77 -4.91 1.09; C(l) 4.65 2.92 1.72; C(l) -2.75 4.19 1.77"}}, "notes": ["On the clean face, the saddle's mode hardly changes the reacting C–H distance, so it's mainly another motion, such as a turn, a slide or an approach to the slab.", "The two faces' tops are bound in unlike ways, so their difference includes a change of path.", "In RPBE the reactant lies above the free molecule at this structure, so barriers and rates from that state mean little there."], "doubts": ["Some of these results are doubtful; see the notes after them."], "notes_on_the_results": {"doubts": ["Ir(EtCp)(chd)* has a ring that lies on the surface, and holds its Ir by only one carbon, so it's well on the way to splitting.", "Ir(EtCp)(chd)* on the clean face has a ring that lies on the slab, and holds its Ir by only one carbon, so it's well on the way to splitting."]}, "run_times": ["a search for a fragment's layers with the learned potential PET-MAD (196 atoms): 5,091 s on 16 vCPUs (AMD EPYC).", "anneals by molecular dynamics, and relaxations with a learned potential, and not DFT (148 atoms): 40 s on one shared H100.", "relaxations with a learned potential, and not DFT (148 atoms): 1 s on one shared H100.", "rev-vdW-DF2 relaxation of a slab in our DFT code, 4 runs (148 atoms): 504 to 1,521 s each on 16 vCPUs (AMD EPYC, Intel Xeon).", "rev-vdW-DF2 single point on a slab in our DFT code, with a search for lower electronic states, 4 runs (148 to 179 atoms): 121 to 760 s each on 16 vCPUs (AMD EPYC).", "a search for a fragment's poses with the learned potential PET-MAD (151 atoms): 2,101 s on 16 vCPUs (AMD EPYC).", "a search for a step's saddles with the learned potential PET-MAD, 3 runs (151 to 179 atoms): 1,808 to 4,378 s each on 16 vCPUs (AMD EPYC, Intel Xeon).", "a search for a fragment's poses among spectators with the learned potential PET-MAD (179 atoms): 3,012 s on 16 vCPUs (Intel Xeon).", "rev-vdW-DF2 search for a saddle and its ends in our DFT code, with the learned potential PET-MAD choosing the steps, 2 runs (179 atoms): 2,760 to 7,256 s each on 16 vCPUs (AMD EPYC, Intel Xeon).", "r²SCAN+rVV10 single point on a slab in our DFT code, with a search for lower electronic states, 2 runs (148 to 179 atoms): 468 to 605 s each on 16 vCPUs (Intel Xeon).", "optB88-vdW single point on a slab in our DFT code, with a search for lower electronic states, 2 runs (148 to 179 atoms): 105 to 115 s each on 16 vCPUs (AMD EPYC).", "RPBE single point on a slab in our DFT code, with a search for lower electronic states, 2 runs (148 to 179 atoms): 102 to 201 s each on 16 vCPUs (AMD EPYC, Intel Xeon).", "rev-vdW-DF2 force constants of an adsorbate by finite differences in our DFT code, 6 runs (179 atoms): 1,452 to 2,344 s each on 16 vCPUs (AMD EPYC)."]}